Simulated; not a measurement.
{"formula": "CaCuSb", "space_group": "P6_3/mmc", "property": "effective masses", "method": {"name": "HSE06 with spin–orbit coupling and without phonons, as the bare bands' conductivity masses, averaged over each edge's carriers at 300 K", "program": "dft"}, "caution": "Some of these results are doubtful; see the notes after them.", "structure": {"cell": {"a": 4.431, "c": 8.24}, "sites": [["Ca", "2a", 0, 0, 0], ["Cu", "2c", "1/3", "2/3", 0.25], ["Sb", "2d", "1/3", "2/3", 0.75]], "relaxed_in": "r²SCAN", "starting_structure": "a measured one from the Crystallography Open Database"}, "values": {"electron_mass_mₑ": 0.45, "electron_mass_in_the_lightest_direction_mₑ": 0.37, "electron_mass_in_the_heaviest_direction_mₑ": 0.85, "electron_density_of_states_mass_mₑ": 2.1, "effective_density_of_conduction_states_at_300_K_per_cm3": 7.6e+19, "hole_mass_mₑ": 0.12, "hole_mass_in_the_lightest_direction_mₑ": 0.09, "hole_mass_in_the_heaviest_direction_mₑ": 0.47, "hole_density_of_states_mass_mₑ": 0.15, "effective_density_of_valence_states_at_300_K_per_cm3": 1.4e+18}, "ground_state": {"method": "r²SCAN", "program": "dft", "energy_above_hull_meV_per_atom": 0, "magnetic_order": "none"}, "notes_on_the_results": {"notes": ["Electrons at 300 K, from the DFT code's levels in HSE06, with spin–orbit coupling. The sums are on a k-mesh of 80,688 points, which is filled where there are carriers. HSE06's levels were found at 1,031 distinct points, and give a gap of 0.11 eV. The electrons lie in three valleys at M.", "Over all their valleys, the conductivity mass is 0.37 mₑ in the ab plane and 0.85 along c, with a harmonic mean of 0.45. The density-of-states mass is 2.09 mₑ, and so the complexity factor is 9.9, which is that mass over the conductivity mass's harmonic mean in all three directions, both unrounded, to the power 3/2. Somewhere among the calculated states within 0.1 eV of the edge, the band meets the next.", "These values aren't quite converged: between two k-meshes the masses differ by up to 8%, and the complexity factors by up to 2%.", "Holes at 300 K, from the DFT code's levels in HSE06, with spin–orbit coupling. The sums are on a k-mesh of 73,984 points, which is filled where there are carriers. HSE06's levels were found at 41 distinct points, and give a gap of 0.11 eV. The holes lie in one valley at Γ.", "Over all their valleys, the conductivity mass is 0.090 mₑ in the ab plane and 0.47 along c, with a harmonic mean of 0.12. The density-of-states mass is 0.15 mₑ, and so the complexity factor is 1.3, which is that mass over the conductivity mass's harmonic mean in all three directions, both unrounded, to the power 3/2. Among the calculated states within 0.1 eV of the edge, the next band lies at least 0.31 eV lower at the same wavevector.", "The remaining notes are on the crystal's structure and ground state.", "The ground state's bands, in r²SCAN, touch or overlap only slightly, and that functional can close a real gap.", "Spin–orbit coupling takes the ground state's density of states at the Fermi level from 0.02 to 0.06 per eV per atom."], "on_the_method": {"known_error": "We have no test on so narrow a gap, and in our tests on 15 crystals without moments and with gaps over 1 eV, HSE06's electron masses were typically 10% from the measured ones, while holes' are less sure."}}, "run_times": {"this_property": ["HSE06 single point with band energies (6 atoms, 144 k-points, bands at 1 k-point): 29 s on 16 vCPUs (Intel Xeon).", "r²SCAN single point with band energies, 2 runs (6 atoms, 75 k-points, bands at 31 k-points): 9 to 10 s each on 4 vCPUs (Intel Xeon).", "HSE06+SOC single point with band energies, 71 runs (6 atoms, 75 k-points): from 55 s (bands at 1 k-point) to 27 min (bands at 19 k-points) on 16 vCPUs, summing to 10 h.", "Together these used 162 vCPU-hours."]}}